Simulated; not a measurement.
{"material": "amorphous Ta₄₈Si₂₃Hf₂₀Al₉ oxide", "family": "amorphous high-κ oxides", "design": {"base": "Ta", "second": "Si", "second_percent": 23, "third": "Hf", "third_percent": 20, "fourth": "Al", "fourth_percent": 9, "nitrogen": 0}, "nominal_atomic_percent": {"Al": 2.82, "Hf": 6.26, "O": 68.7, "Si": 7.2, "Ta": 15.02}, "method": "One cell of this glass, which learned potentials quenched from the melt and DFT then relaxed. One cell's values scatter about the glass's. Springs kept the hot anions from pairing. So fast a quench leaves more disorder than a real glass has, and the composition may really crystallise or unmix. VASP then calculated the cells in r²SCAN+rVV10 at one k-point, without spin. A cell counts as relaxed if no force is over 0.15 eV/Å. A learned potential proposes how the ions follow a strain or a field, and directions in which it slides are pinned. That can leave one cell's modulus a fifth too high. The moduli are Voigt's averages, an upper bound. Neighbours are counted within 1.32 times the cation's usual distance to its three nearest anions, and their means are over the cations. The mean bond length averages each kind of bond's median. The formation energy is from the elements' crystals and molecules, whose runs had their own cutoff and k-meshes, with no correction. The electrons' responses are plain r²SCAN's. The spectrum is of independent electrons on a finer mesh, with the empty bands raised by HSE06's shift. Tauc's line is fitted where α is 30,000 to 200,000 per cm, and no gap is given where it ends well below the cells' lowest transitions. The index is at 633 nm, from ε∞ in a finite field, with that spectrum's dispersion.", "check_against_measurements": {"summary": "Against measurements on dense films and bulk glasses of oxides and oxynitrides, this method's mean error, and its root-mean-square error in a change, were: density 1% low and 5% (45 cases); Young's modulus 18% low and 21% (29 cases); index 1% high and 3% (34 cases); dielectric constant κ 3% low and 37% (76 cases); Tauc gap 13% low and 23% (31 cases, and 1 with no value). Over amorphous materials of all sorts, they were 1% high and 2% for 50 bond lengths, and 1% high and 13% for 53 coordination numbers. No formation energy or thermal conductivity was compared.", "properties": {"density": {"bar": "met", "least_change_taken_as_resolved": "12%"}, "Young's modulus": {"bar": "missed, with an error in a change of 21% (23% among films), against a bar of 11% and 64% for predicting no change", "least_change_taken_as_resolved": "26%"}, "refractive index": {"bar": "missed, with an error in a change of 4.1% among films, against a bar of 3.5% and 19% for predicting no change", "least_change_taken_as_resolved": "7%"}, "dielectric constant κ": {"bar": "missed, with an error in a change of 37% (45% among films), against a bar of 15% and 90% for predicting no change", "least_change_taken_as_resolved": "57%"}, "Tauc gap": {"bar": "missed, with an error in a change of 23%, against a bar of 9% and 39% for predicting no change", "least_change_taken_as_resolved": "26%"}, "mean bond length": {"bar": "missed, with an error in a change of 2.7% among films, against a bar of 2% and 22% for predicting no change", "least_change_taken_as_resolved": "4%"}, "mean coordination number": {"bar": "missed, with an error in a change of 13% (15% among films), against a bar of 10% and 69% for predicting no change", "least_change_taken_as_resolved": "17%"}}}, "atoms_in_the_cell": {"Al": 3, "Hf": 6, "O": 70, "Si": 8, "Ta": 15}, "density_g_per_cm3": 6.475, "youngs_modulus_gpa": 109.305, "mean_coordination": 5.188, "mean_bond_length_angstrom": 1.905, "formation_energy_ev_per_atom": -3.141, "bulk_modulus_gpa": 67.026, "shear_modulus_gpa": 44.498, "failures": [], "structure_from_the_learned_potential": {"cubic_cell_side_angstrom": 11.1, "positions_angstrom": {"Al": [[10.284, 8.896, 3.786], [2.455, 5.014, 9.978], [4.273, 0.22, 9.805]], "Hf": [[5.192, 5.411, 11.013], [1.738, 10.066, 5.018], [7.705, 0.868, 10.741], [0.435, 6.102, 4.471], [10.531, 1.24, 5.029], [4.503, 8.925, 6.345]], "O": [[1.219, 4.995, 0.146], [9.087, 8.837, 11.028], [7.992, 10.217, 6.751], [2.017, 7.115, 3.625], [0.25, 8.182, 5.131], [5.309, 6.927, 3.247], [1.382, 1.083, 5.498], [10.839, 10.869, 9.64], [10.503, 2.961, 0.844], [0.411, 6.213, 6.855], [1.694, 7.714, 8.863], [7.856, 2.791, 0.198], [7.426, 5.341, 10.818], [10.598, 9.484, 2.139], [1.811, 4.559, 8.455], [10.261, 8.52, 8.26], [1.768, 4.616, 5.642], [3.416, 6.538, 10.288], [6.656, 0.491, 1.221], [6.288, 5.619, 6.456], [7.996, 1.796, 8.708], [3.846, 5.277, 6.875], [9.742, 3.791, 9.501], [9.485, 0.528, 0.766], [3.574, 2.785, 6.06], [5.853, 4.567, 1.814], [6.174, 8.457, 5.353], [6.436, 1.517, 6.377], [8.517, 7.388, 6.65], [2.462, 8.422, 6.372], [10.18, 1.067, 7.326], [3.607, 4.091, 10.981], [3.494, 0.537, 0.231], [8.743, 2.146, 5.475], [8.951, 4.761, 2.162], [10.323, 7.032, 3.053], [0.987, 4.821, 2.984], [2.078, 10.654, 3.174], [0.792, 10.128, 7.21], [10.737, 10.466, 4.639], [9.79, 5.287, 5.076], [1.043, 8.903, 11.036], [2.526, 2.64, 2.145], [7.397, 6.109, 4.166], [7.543, 7.64, 9.116], [5.925, 7.334, 0.225], [4.113, 4.642, 4.273], [7.947, 7.322, 1.955], [5.995, 0.543, 9.697], [3.752, 8.95, 4.288], [3.67, 9.653, 9.596], [4.832, 7.492, 7.649], [1.44, 1.301, 8.243], [10.468, 1.699, 3.117], [8.585, 8.829, 4.137], [3.978, 1.233, 8.407], [9.602, 6.281, 0.394], [5.403, 5.245, 9.028], [10.988, 3.506, 6.982], [6.163, 9.674, 2.822], [3.395, 10.8, 6.122], [0.85, 0.661, 1.098], [8.032, 10.365, 9.199], [4.511, 0.686, 2.773], [6.948, 0.91, 3.845], [6.656, 3.459, 4.449], [5.468, 10.187, 7.568], [8.342, 4.301, 7.208], [3.349, 8.579, 1.21], [3.472, 5.862, 1.842]], "Si": [[3.404, 4.334, 5.684], [7.19, 2.012, 5.014], [0.956, 4.687, 7.136], [10.623, 1.504, 1.532], [5.166, 5.923, 7.589], [6.049, 0.209, 2.673], [9.285, 6.342, 2.036], [0.211, 0.238, 8.193]], "Ta": [[2.207, 4.485, 1.634], [8.486, 8.858, 8.014], [7.748, 7.251, 10.965], [8.18, 5.74, 5.946], [6.834, 0.282, 7.8], [3.551, 7.702, 2.868], [10.57, 9.889, 0.339], [2.857, 1.299, 6.961], [2.75, 8.34, 10.464], [0.842, 8.097, 7.305], [6.938, 8.21, 3.702], [9.34, 2.923, 7.914], [2.772, 0.797, 1.903], [5.871, 4.967, 3.561], [9.096, 4.139, 0.275]]}}, "structure_relaxed_by_dft": {"cubic_cell_side_angstrom": 11.015, "positions_angstrom": {"Al": [[10.169, 8.905, 3.849], [2.407, 4.946, 9.816], [4.193, 0.179, 9.738]], "Hf": [[5.181, 5.323, 10.837], [1.793, 9.91, 5.014], [7.698, 0.82, 10.692], [0.39, 6.079, 4.397], [10.511, 1.3, 5.118], [4.484, 8.732, 6.382]], "O": [[1.15, 5.003, 0.041], [8.985, 8.864, 0.007], [7.829, 10.484, 6.642], [1.86, 7.195, 3.46], [0.214, 8.131, 5.146], [5.229, 6.843, 3.203], [1.481, 1.069, 5.506], [10.92, 10.769, 9.672], [10.484, 3.003, 0.914], [0.355, 6.115, 6.793], [1.484, 7.572, 8.888], [7.836, 2.777, 0.171], [7.411, 5.316, 10.624], [10.556, 9.464, 2.236], [1.795, 4.409, 8.299], [10.053, 8.707, 7.96], [1.725, 4.557, 5.49], [3.406, 6.447, 10.111], [6.749, 0.445, 1.312], [6.204, 5.423, 6.291], [7.851, 1.817, 8.626], [3.755, 5.28, 6.717], [9.769, 3.679, 9.42], [9.454, 0.574, 0.811], [3.592, 2.769, 5.997], [5.799, 4.528, 1.718], [6.118, 8.286, 5.354], [6.208, 1.635, 6.337], [8.395, 7.357, 6.544], [2.426, 8.253, 6.405], [10.241, 1.04, 7.398], [3.529, 4.044, 10.881], [3.41, 0.569, 0.207], [8.66, 2.109, 5.623], [8.811, 4.754, 2.127], [10.136, 7.033, 3.078], [0.899, 4.854, 2.883], [2.154, 10.56, 3.185], [0.977, 10.056, 7.223], [10.693, 10.435, 4.721], [9.694, 5.196, 4.986], [1.024, 8.723, 0.074], [2.477, 2.659, 2.187], [7.36, 6.08, 4.081], [7.506, 7.707, 9.001], [5.838, 7.246, 0.13], [4.082, 4.554, 4.137], [7.8, 7.312, 1.91], [5.909, 0.492, 9.82], [3.694, 8.786, 4.337], [3.5, 9.589, 9.427], [4.863, 7.305, 7.675], [1.681, 1.244, 8.287], [10.383, 1.728, 3.2], [8.46, 8.881, 4.111], [4.336, 1.049, 8.165], [9.523, 6.295, 0.387], [5.341, 4.968, 8.87], [10.891, 3.38, 6.769], [5.971, 9.58, 2.834], [3.489, 10.637, 6.068], [0.859, 0.674, 1.186], [7.943, 10.368, 9.115], [4.537, 0.804, 2.759], [6.943, 0.825, 3.921], [6.697, 3.41, 4.351], [5.618, 9.83, 7.626], [8.354, 4.359, 7.25], [3.418, 8.566, 1.135], [3.351, 5.867, 1.799]], "Si": [[3.36, 4.29, 5.545], [7.131, 1.982, 5.04], [0.918, 4.587, 6.994], [10.558, 1.544, 1.607], [5.128, 5.74, 7.474], [6.037, 0.205, 2.713], [9.141, 6.342, 2.019], [0.379, 0.218, 8.229]], "Ta": [[2.123, 4.468, 1.544], [8.241, 8.997, 7.756], [7.682, 7.254, 10.804], [8.116, 5.685, 5.89], [6.51, 0.441, 7.828], [3.494, 7.662, 2.798], [10.53, 9.826, 0.431], [2.945, 1.243, 6.861], [2.697, 8.226, 10.368], [0.742, 8.017, 7.277], [6.858, 8.142, 3.667], [9.264, 2.851, 7.843], [2.781, 0.83, 1.924], [5.863, 4.906, 3.48], [9.059, 4.137, 0.248]]}}, "run_times": ["melt and quench on the learned potential PET-MAD-S 1.6 (with VASP's single points, to correct its pressure), 6 runs (99 to 103 atoms): 3,544 to 5,161 s each on 4 vCPUs (Intel Xeon).", "r²SCAN+rVV10 relaxation in VASP, 6 runs (99 to 103 atoms): 296 to 1,775 s each on 16 vCPUs (AMD EPYC, Intel Xeon).", "r²SCAN response to a field in VASP, 4 runs (99 to 102 atoms): 954 to 1,862 s each on 16 vCPUs (AMD EPYC, Intel Xeon).", "r²SCAN+rVV10 force constants in VASP, 4 runs (99 to 102 atoms): 458 to 852 s each on 16 vCPUs (AMD EPYC, Intel Xeon).", "r²SCAN+rVV10 elastic constants in VASP, 6 runs (99 to 103 atoms): 681 to 1,559 s each on 16 vCPUs (AMD EPYC, Intel Xeon).", "HSE06 levels in VASP, 4 runs (99 to 102 atoms): 115 to 239 s each on 16 vCPUs (AMD EPYC, Intel Xeon).", "r²SCAN optical spectrum in VASP, 4 runs (99 to 102 atoms): 437 to 1,043 s each on 16 vCPUs (AMD EPYC, Intel Xeon)."]}